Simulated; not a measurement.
{"formula": "SrRu2Ga2B", "space_group": "P4/mmm", "property": "plasma frequency and Fermi velocity", "method": {"name": "r²SCAN", "program": "The DFT code and BoltzTraP2 26.3.1", "known_error": "In our tests on 28 metals, its plasma frequencies missed the measured ones by 13% in the median and were mostly too high, most of all in the magnets Fe and FeSn, at 1.7 and 2.6 times the measured."}, "notes": ["BoltzTraP2 interpolated the bands from 189 irreducible k-points. The sums over the Fermi surface are at 300 K, without spin–orbit coupling. The plasma frequency is Drude's, unscreened. All electrons are taken to have one mean free path λ, which isn't calculated. Correlations that make electrons heavier are left out."], "values": {"plasma_frequency_eV": 3.98, "rms_fermi_velocity_1e5_m_per_s": 5.35, "resistivity_times_mean_free_path_1e-16_ohm_m2": 17.2, "lowest_plasma_frequency_eV": 3.77, "highest_plasma_frequency_eV": 4.08, "resistivity_times_mean_free_path_along_best_axis_1e-16_ohm_m2": 16.5, "resistivity_times_mean_free_path_along_worst_axis_1e-16_ohm_m2": 18.9}, "structure": {"cell": {"a": 4.198, "c": 5.689}, "sites": [["Sr", "1a", 0, 0, 0], ["Ru", "2e", 0, 0.5, 0.5], ["Ga", "2h", 0.5, 0.5, 0.2421], ["B", "1b", 0, 0, 0.5]], "relaxed_in": "r²SCAN", "starting_structure": "a calculated one from the Alexandria database"}, "ground_state": {"method": "r²SCAN", "program": "dft", "energy_above_hull_meV_per_atom": 0, "magnetic_order": "none"}, "notes_on_the_results": {"notes": ["The plasma frequency is 4.08 eV in the ab plane and 3.77 along c, with a root mean square of 3.98. On their own k-mesh, these sums have 0.35 states per eV and atom at the Fermi level.", "The resistivity times λ is 16.5 × 10⁻¹⁶ Ω m² in the ab plane and 18.9 along c, with a harmonic mean of 17.2."]}, "run_times": {"this_property": ["r²SCAN single point with band energies, 3 runs (6 atoms, 490 k-points): from 12 s (bands at 84 k-points) to 17 s (bands at 320 k-points) on 4 vCPUs (AMD EPYC), summing to 43 s.", "BoltzTraP2, band interpolation and Boltzmann transport, 2 runs (6 atoms, 4 bands): 5 s (84 irreducible k-points) and 5 s (189 irreducible k-points) on 4 vCPUs (AMD EPYC).", "Together these used 3.5 vCPU-minutes."]}}